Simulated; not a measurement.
{"formula": "InAsS3", "space_group": "Pnma", "property": "point defect", "of": {"defect": "As on In's site"}, "method": {"name": "r²SCAN+rVV10 supercell at one k-point, searched from several starting structures in PBEsol, corrected for its size, and set against HSE06's band edges", "program": "VASP 6.6.1, with our DFT code for the band edges and the permittivity, and pydefect 0.10.1 for the correction"}, "notes": ["Charges from +2 to 0 were calculated, in a supercell of 60 atoms whose images lie 9.5 Å apart. There, at one mean-value k-point, away from Γ, VASP relaxed eleven defect structures with PBEsol, and then, with r²SCAN+rVV10, the best at each charge that the defect held. A relaxation stops, often at its first step in the second functional, once it is predicted to gain under 4 meV more in the first or 8 meV in the second, and that gain is counted. One that runs out of steps may have up to 50 meV left. The size correction (after Kumagai and Oba) uses a static permittivity of 12 to 30 by axis.", "The remaining notes are on the crystal's structure and ground state.", "The gap in r²SCAN+rVV10 is typically 20 to 30% too narrow, by our tests."], "caution": "Some of these results are doubtful; see the notes after them.", "structure": {"cell": {"a": 9.501, "b": 3.68, "c": 13.216}, "sites": [["In", "4c", 0.1467, 0.25, 0.0414], ["As", "4c", 0.0479, 0.25, 0.634], ["S", "4c", 0.0011, 0.25, 0.8794], ["S", "4c", 0.1583, 0.25, 0.4807], ["S", "4c", 0.3162, 0.25, 0.2001]], "relaxed_in": "r²SCAN+rVV10", "starting_structure": "a guess, made by putting other elements into another crystal's structure, and relaxing or resizing it with learned potentials"}, "values": {"host_band_gap_eV": 1.66, "stable_charges": [2, 1, 0], "further_charges_may_be_stable": true, "transition_levels": [{"charges": "+2/+1", "above_valence_band_eV": 0.25, "below_conduction_band_eV": 1.41}, {"charges": "+1/0", "above_valence_band_eV": 0.56, "below_conduction_band_eV": 1.1}], "formation_energy_with_fermi_level_at_valence_band_top_eV": {"+2": -0.84, "+1": -0.58, "0": -0.02}, "formation_energy_with_fermi_level_in_mid_gap_eV": -0.02, "growth_for_these_energies": {"favours_the_defect": "most", "chemical_potentials_from_elements_at_0_K_eV": {"As": -0.43, "In": -1.93}, "in_equilibrium_with": ["the phases into which the crystal would decompose, in its place", "solid As₂S₃ from the Materials Project", "solid In₂S₃ from the Materials Project"]}, "unpaired_electrons": {"+2": 0, "+1": 1, "0": 0}, "capture_of_a_carrier": {"charge_before": 1, "captures": "electron", "zero_phonon_line_eV": 1.1, "relaxation_energy_eV": 0.35, "mean_phonon_energy_meV": 32, "huang_rhys_factor": 11.0, "classical_barrier_to_nonradiative_capture_eV": 0.39, "emission_peak_if_radiative_eV": 0.74, "emission_width_at_300_K_eV": 0.34}}, "ground_state": {"method": "r²SCAN+rVV10", "program": "our DFT code", "energy_above_hull_meV_per_atom": 43, "magnetic_order": "none"}, "notes_on_the_results": {"notes": ["Aligned by the mean electrostatic potential, HSE06's valence-band top lies 0.32 eV below r²SCAN+rVV10's, and its conduction-band bottom 0.24 eV above r²SCAN+rVV10's, whose gap is 1.10 eV with the supercell's settings. Unless it is said below, a deep level stays put while those edges move, so its depth changes by that edge's shift.", "At a charge of +2, it has 6 S at 2.28 to 2.76 Å, where In had 6 S at 2.54 to 2.73 Å. At a charge of +1, with one unpaired electron and 57% of the atoms' spin on two S and one As, it has 6 S at 2.31 to 2.83 Å, where In had 6 S at 2.54 to 2.73 Å. At a charge of 0, it has 6 S at 2.35 to 2.89 Å, where In had 6 S at 2.54 to 2.73 Å.", "These energies put the crystal 43 meV per atom above its competing phases of other formulas, so it is taken as level with them, which narrows the chemical potentials' range or fixes them.", "At a charge of +1 the defect can capture an electron from the conduction-band bottom, which frees 1.10 eV. The atoms then move, by 2.3 amu^½ Å in mass-weighted distance, and give 0.35 eV to phonons, so the emission peaks at 0.74 eV. Of that relaxation, 0.12 eV is the correction for the cell's size, mostly for the ions' polarisation beyond it. The motion and its forces are only those within the cell. By the forces that set off that motion, the phonons' mean energy is 32 meV, and so the Huang–Rhys factor is 11. That makes the band 0.25 eV wide at half its height in the cold, and 0.34 eV at 300 K. The two states' parabolas cross 0.39 eV up, which is the classical barrier to capture without light. Any error in HSE06's gap passes into these energies. Stiff modes rule the phonons' mean energy, so the Huang–Rhys factor is a lower bound. In our tests in GaN, this method's emission peaks were 0.15 to 0.9 eV too low.", "No run was made at a negative charge, since the search stops where PBEsol shows no level of the defect's own for more electrons, so such a state isn't ruled out. That near the valence-band top, and at so high a charge, (+2/+1) may not lie in the gap at all, given the error of the correction for the cell's size.", "With the Fermi level less than 0.58 eV above the valence-band top its energy is below zero, so it would form until it had pushed the Fermi level back. When neutral it costs about nothing, so it mixes freely with the host.", "The level (+2/+1) lies inside r²SCAN's own valence band, and would leave the gap if it moved with that edge to HSE06's. Only the nearest neighbours are listed, so longer bonds may be left out.", "The remaining notes are on the crystal's structure and ground state.", "An estimate puts this formula's other structure higher. It rests on a stored DFT result in our DFT code's r²SCAN, shifted by a fit to the scale of our DFT code's r²SCAN+rVV10. Only the shift depends on a structure that a learned potential relaxed."], "on_the_method": {"known_error": "This sort of defect wasn't checked systematically, but donors' levels deeper than 0.1 eV were 0.4 eV from measured ones on average, and anion vacancies' 0.6 eV; formation energies were 0.5 eV off for Schottky and Frenkel pairs, nearly all in halides, and a like calculation of neutral oxygen vacancies was 0.8 eV off."}}, "run_times": {"this_property": ["Our DFT code, r²SCAN single point, 2 runs (20 atoms): 17 s (20 k-points) and 25 s (84 k-points) on 4 vCPUs (AMD EPYC).", "Our DFT code, r²SCAN single point with band energies (20 atoms, 20 k-points, bands at 68 k-points): 10 s on 16 vCPUs (AMD EPYC).", "Our DFT code, r²SCAN single point with band energies, 3 runs (20 atoms, 20 k-points): from 14 s (bands at 7 k-points) to 28 s (bands at 18 k-points) on 4 vCPUs (AMD EPYC), summing to 58 s.", "Our DFT code, HSE06 single point with band energies (20 atoms, 32 k-points, bands at 3 k-points): 3.2 min on 32 vCPUs (Intel Xeon).", "Our DFT code, r²SCAN single point with band energies (20 atoms, 48 k-points, bands at 4 k-points): 23 s on 4 vCPUs (Intel Xeon).", "Our DFT code, r²SCAN DFPT Γ-point phonons, permittivity and Born charges with their ground state (20 atoms, 60 k-points, further k-points of its own for the field's response): 4.6 min on 16 vCPUs (Intel Xeon).", "pydefect, finite-size charge corrections, 9 runs: 2 to 4 s each on 4 vCPUs, summing to 26 s.", "Its runs, timed or not, include those on the perfect crystal, and any on an element, but not those behind its hull of competing phases."]}}